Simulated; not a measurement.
{"formula": "Y2MgZn4Al3", "space_group": "P-4m2", "property": "Bader charges", "method": {"name": "r²SCAN, with Bader's analysis of the density", "program": "our DFT code", "known_error": "In our tests on over 100 crystals, our DFT code's and VASP's mean charges of an element differed by 0.01 e in the median, and by about 0.3 e at most, in perchlorates, where our DFT code's match a calculation with all the electrons."}, "notes": ["Sites are numbered by element in the order of the structure's list, and are given only where an element's atoms differ by 0.05 e or more.", "A Bader charge is not an oxidation state: in a salt it's usually smaller, and in an alloy it also counts how the atoms share the space.", "Our own script averages the atoms' charges, and gives any maximum of the density on a bond between two like atoms of a non-metal or metalloid to those atoms.", "Electrons between the atoms, as in an electride, count as an atom's unless the density has a maximum there."], "structure": {"cell": {"a": 4.179, "c": 10.842}, "sites": [["Y", "2g", 0, 0.5, 0.2607], ["Mg", "1a", 0, 0, 0], ["Zn", "1c", 0.5, 0.5, 0.5], ["Zn", "1d", 0, 0, 0.5], ["Zn", "2g", 0, 0.5, 0.8553], ["Al", "1b", 0.5, 0.5, 0], ["Al", "2g", 0, 0.5, 0.6328]], "relaxed_in": "r²SCAN", "starting_structure": "a calculated one from the Alexandria database"}, "values": {"mean_charges_e": {"Y": 1.62, "Mg": 1.49, "Zn": -1.59, "Al": 0.55}, "charges_of_unlike_sites_e": {"Zn1": -1.1, "Zn2": -1.12, "Zn3": -2.07, "Al1": 0.3, "Al2": 0.67}, "mean_basin_volumes_Å3": {"Y": 17.3, "Mg": 6.5, "Zn": 25.4, "Al": 15.5}}, "ground_state": {"method": "r²SCAN", "program": "our DFT code", "energy_above_hull_meV_per_atom": 40, "magnetic_order": "none"}, "run_times": {"this_property": ["Our DFT code, r²SCAN single point with Bader charges (10 atoms, 432 k-points): 42 s on 4 vCPUs (AMD EPYC)."]}}